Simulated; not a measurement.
{"formula": "Cu2RuO5", "space_group": "P4mm", "property": "Bader charges", "method": {"name": "r²SCAN+rVV10, with Bader's analysis of the density", "program": "our DFT code", "known_error": "In our tests on over 100 crystals, our DFT code's and VASP's mean charges of an element differed by 0.01 e in the median, and by about 0.3 e at most, in perchlorates, where our DFT code's match a calculation with all the electrons."}, "notes": ["Sites are numbered by element in the order of the structure's list, and are given only where an element's atoms differ by 0.05 e or more.", "A Bader charge is not an oxidation state: in a salt it's usually smaller, and in an alloy it also counts how the atoms share the space.", "Our own script averages the atoms' charges, and gives any maximum of the density on a bond between two like atoms of a non-metal or metalloid to those atoms.", "The remaining notes are on the crystal's structure and ground state.", "r²SCAN binds monovalent Cu in oxides too weakly against divalent Cu and the metal, by about 0.1 eV for each Cu atom in our test against measurement. So it makes Cu₂O unstable against CuO and Cu, though the real one is stable.", "Without a U, the gap in r²SCAN+rVV10 of a compound with moments on an open d shell can be several times too narrow.", "r²SCAN+rVV10 can choose the wrong magnetic order, or give one to a crystal that really has none."], "values": {"mean_charges_e": {"Cu": 1.19, "Ru": 2.09, "O": -0.89}, "charges_of_unlike_sites_e": {"O1": -0.67, "O2": -0.95}, "mean_basin_volumes_Å3": {"Cu": 13.9, "Ru": 11.4, "O": 15.6}}, "structure": {"cell": {"a": 5.375, "c": 4.867}, "sites": [["Cu", "2c", 0.5, 0, 0], ["Ru", "1a", 0, 0, 0.1896], ["O", "1a", 0, 0, 0.5296], ["O", "4d", 0.2285, 0.2285, 0.0364]], "relaxed_in": "r²SCAN+rVV10", "starting_structure": "a calculated one from the Alexandria database"}, "ground_state": {"method": "r²SCAN+rVV10", "program": "our DFT code", "energy_above_hull_meV_per_atom": 179, "magnetic_order": "antiferromagnetic"}, "notes_on_the_results": {"notes": ["The basins leave out 17% of the cell, where the density is under 0.001 electrons per bohr³.", "The remaining notes are on the crystal's structure and ground state.", "The crystal's relaxation began in space group Cm with 8 atoms in the primitive cell, and ended within 0.03 Å of the higher symmetry of space group P4mm."]}, "run_times": {"this_property": ["Our DFT code, r²SCAN+rVV10 single point with Bader charges (8 atoms, 250 k-points, spin-polarised): 49 s on 16 vCPUs (AMD EPYC)."]}}